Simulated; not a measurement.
{"material": "amorphous SiO₂/largely crystalline HfO₂ with an oxide layer of Ca", "family": "dipole layers between amorphous silica and largely crystalline hafnia", "design": {"dopant": "Ca", "codopant": null, "share": 50}, "added_cations_1e14_per_cm2": {"Ca": 7.26}, "method": "Learned potentials made this structure. NEP89 quenched the two films, and PET-MAD relaxed them, and then, with every mass set to 25 u, melted the middle of the stack at 5000 K, held it at 3200 K for 4.5 ps, cooled it to 1400 K in 9 ps and then to 100 K, and relaxed it. r²SCAN at 500 eV (PAW, Γ point, dipole correction) then relaxed it for up to 12 steps, towards 0.12 eV/Å. Atoms tagged 0 stayed where the potentials put them, and those tagged 2 moved as one body. The undoped stacks' and crystalline oxides' values were calculated beforehand in the DFT code, with the same PAW files. A threshold shift is the vacuum step of a blank, which is the same stack with a layer of HfO₂, less this stack's.", "check_against_measurements": "This method missed its check: for six elements, differences between mean shifts were 0.32 V off, where 0.25 was allowed and predicting no change gives 0.44. That supports a large change's direction, and not its size. The other quantities are unchecked. No measured shift was compared for Ca.", "limits": "There is no silicon channel, gate metal or fixed charge, and the layer was put at the interface by hand. The potentials have no explicit long-range electrostatics. PET-MAD's energies favour large dipoles more than r²SCAN's do, so it probably exaggerates differences between layers. The slab's free faces can set its gap. The melt's height is fixed by an assumed volume for each oxide, which the added thickness mostly repeats.", "note": "This is one small glass. Its step scatters from glass to glass by 0.6 to 1.2 V, depending on the layer, so only the mean of many is a prediction. A state's shares are as the DFT code divides it among the atoms, and another division would give other shares.", "zero_of_the_shifts": "The blank only adds HfO₂ to HfO₂, which should shift nothing, yet its vacuum step lies 0.26 ± 0.05 V from that of the stack with no layer, for an unknown cause. So the zero of these shifts is unsure by about that much, and those from the blank were mostly more negative than the measured ones.", "threshold_shift_of_all_cells_V": {"mean": -0.842, "standard_error": 0.079, "cells": 128, "mean_from_the_stack_with_no_layer": -0.578}, "r2SCAN": {"vacuum_step_hafnia_less_silica_eV": -0.585, "slab_gap_eV": 4.179, "highest_filled_state_shares": {"O": 0.95, "Si": 0.0, "Hf": 0.05, "Ca": 0.0}, "lowest_empty_state_shares": {"O": 0.54, "Si": 0.05, "Hf": 0.12, "Ca": 0.28}, "threshold_shift_V": -0.999, "largest_force_left_eV_per_angstrom": 0.062, "dopants": {"Ca": {"effective_coordination_number": 4.91, "oxygen_bond_angstrom": 2.353, "share_of_its_oxygens_on_Si": 0.59, "share_of_its_oxygens_on_Hf": 0.55}}, "Si_O_Si_bridges": 41, "oxygens_on_one_Si": 14, "O_O_bonds": 0}, "structure_from_the_learned_potentials": {"cell_angstrom": [10.5, 10.5, 28.0], "elements": "O O Si O O O O Si O O O Si O O O Si O Si Si O O O O O O O Si O Si Si O O O Si O O Si O Si O Si O O O O Si O O Si O Si O O O O Si O O Si O O Si Si O O Si Si O Si Si O O O Hf O Hf O Hf Hf Hf Hf Hf O O O O O Hf O O O O O O O Hf O Hf O Hf O Hf O O Hf O Hf O Hf O O O Hf O O O O Hf O O O O O Hf O Hf Hf O O O Hf O Hf O O O O Hf O Hf O O O O Ca Ca O O Ca O O Ca Ca Ca O Ca O O Ca O", "tags": "0111011001111001111101001101100101010000011001100000110001111011000011011112221212222212111212112221222111221211112221221212112112111111222221211111111111111111", "positions_angstrom": [[8.967, 6.445, 8.118], [0.886, 8.297, 14.454], [1.66, 4.228, 15.83], [4.896, 6.626, 9.849], [9.405, 0.626, 8.004], [6.882, 5.556, 14.422], [9.415, 4.9, 10.293], [9.169, 3.607, 6.249], [5.308, 5.463, 5.29], [8.334, 2.496, 15.952], [5.969, 9.705, 10.4], [6.376, 5.334, 12.93], [3.397, 7.961, 11.614], [7.286, 8.563, 7.882], [1.901, 3.538, 7.531], [1.759, 9.593, 13.955], [8.432, 10.423, 10.483], [2.058, 4.344, 8.898], [9.744, 10.37, 9.411], [2.69, 9.471, 9.583], [4.008, 9.13, 7.371], [3.667, 4.644, 8.978], [6.119, 5.39, 7.723], [0.86, 5.498, 8.791], [3.901, 0.086, 11.494], [5.265, 1.392, 13.763], [3.455, 10.267, 8.366], [7.357, 5.4, 11.685], [2.782, 9.44, 11.19], [6.698, 5.622, 6.171], [3.082, 10.198, 5.209], [0.335, 0.575, 10.295], [2.336, 0.606, 7.542], [7.422, 9.225, 10.953], [7.866, 4.524, 5.824], [0.908, 5.652, 15.42], [9.377, 0.523, 6.377], [7.292, 7.122, 5.815], [1.704, 3.716, 5.928], [3.676, 7.601, 5.075], [1.979, 0.696, 5.947], [1.583, 9.57, 12.278], [5.226, 6.531, 12.605], [3.804, 6.419, 7.255], [4.608, 0.813, 8.889], [2.428, 3.853, 11.756], [5.728, 1.854, 11.148], [8.884, 2.026, 5.925], [8.414, 7.812, 8.792], [9.402, 3.874, 7.834], [4.685, 5.792, 8.446], [0.396, 0.261, 5.8], [1.858, 3.495, 10.271], [3.469, 2.702, 12.289], [2.661, 4.949, 5.365], [9.754, 5.168, 8.739], [0.123, 4.007, 5.567], [9.597, 6.085, 12.823], [5.08, 2.435, 12.548], [3.132, 5.387, 11.599], [7.767, 7.784, 10.268], [7.172, 8.71, 6.248], [8.928, 4.948, 11.848], [1.305, 4.075, 12.826], [8.358, 9.813, 5.879], [4.127, 9.036, 5.754], [3.829, 6.07, 5.672], [2.122, 2.226, 5.371], [4.201, 6.579, 11.314], [5.097, 0.55, 10.434], [5.762, 9.239, 5.582], [9.746, 8.772, 8.961], [9.287, 7.781, 16.371], [10.03, 1.318, 15.737], [8.589, 10.349, 16.9], [3.889, 9.487, 21.39], [0.387, 5.606, 22.87], [2.136, 1.65, 22.494], [3.927, 8.378, 17.661], [7.384, 4.243, 21.4], [5.76, 5.958, 18.805], [2.137, 6.903, 22.498], [9.127, 5.653, 20.919], [7.389, 8.051, 22.925], [9.125, 0.402, 20.907], [0.387, 8.049, 22.921], [5.669, 2.014, 17.123], [0.386, 4.24, 21.396], [7.4, 9.688, 19.173], [3.872, 4.459, 19.235], [7.354, 9.07, 12.519], [5.64, 8.372, 21.109], [3.206, 3.951, 15.303], [2.136, 5.652, 20.915], [2.044, 4.187, 17.437], [9.15, 0.378, 18.787], [7.384, 2.798, 22.923], [7.386, 9.489, 21.39], [9.133, 3.126, 21.107], [9.248, 5.768, 18.768], [9.136, 8.373, 21.106], [0.386, 9.488, 21.392], [7.381, 0.356, 22.864], [0.465, 6.889, 18.341], [0.831, 7.619, 16.483], [0.355, 9.836, 19.315], [9.132, 1.652, 22.492], [5.635, 3.126, 21.109], [2.052, 0.384, 18.546], [5.638, 5.655, 20.917], [3.789, 9.724, 19.2], [5.565, 7.217, 17.079], [7.346, 3.325, 17.549], [5.544, 9.77, 17.306], [3.888, 0.353, 22.863], [2.138, 3.123, 21.104], [0.387, 2.796, 22.916], [5.699, 0.626, 18.773], [5.634, 0.403, 20.905], [3.887, 8.047, 22.921], [7.358, 4.519, 19.288], [2.137, 8.373, 21.106], [5.603, 4.518, 17.306], [5.638, 6.902, 22.503], [2.015, 9.246, 17.227], [3.897, 3.04, 17.672], [5.635, 1.649, 22.493], [3.312, 9.547, 14.34], [8.803, 4.744, 17.156], [0.379, 0.355, 22.863], [7.39, 8.551, 17.117], [0.172, 1.285, 17.738], [2.159, 5.704, 18.81], [7.562, 7.011, 18.617], [1.119, 0.472, 14.527], [3.953, 1.725, 19.133], [7.384, 5.606, 22.881], [9.136, 6.903, 22.502], [3.884, 2.795, 22.923], [3.887, 4.239, 21.397], [2.134, 0.4, 20.91], [0.381, 4.614, 19.367], [3.887, 5.605, 22.872], [3.953, 7.014, 19.133], [4.862, 5.67, 15.55], [6.926, 0.778, 15.311], [2.76, 1.505, 16.948], [7.576, 1.784, 18.831], [3.066, 1.632, 14.708], [6.87, 8.903, 15.201], [8.974, 3.525, 12.607], [9.737, 1.437, 12.121], [5.342, 9.134, 13.488], [8.836, 8.586, 14.129], [2.757, 6.788, 16.897], [9.145, 4.569, 14.827], [0.582, 3.068, 15.419], [9.02, 0.501, 14.195], [1.221, 6.274, 13.133], [5.595, 3.913, 12.893]]}, "structure_after_r2SCAN": {"cell_angstrom": [10.5, 10.5, 28.0], "elements": "O O Si O O O O Si O O O Si O O O Si O Si Si O O O O O O O Si O Si Si O O O Si O O Si O Si O Si O O O O Si O O Si O Si O O O O Si O O Si O O Si Si O O Si Si O Si Si O O O Hf O Hf O Hf Hf Hf Hf Hf O O O O O Hf O O O O O O O Hf O Hf O Hf O Hf O O Hf O Hf O Hf O O O Hf O O O O Hf O O O O O Hf O Hf Hf O O O Hf O Hf O O O O Hf O Hf O O O O Ca Ca O O Ca O O Ca Ca Ca O Ca O O Ca O", "tags": "0111011001111001111101001101100101010000011001100000110001111011000011011112221212222212111212112221222111221211112221221212112112111111222221211111111111111111", "positions_angstrom": [[8.967, 6.445, 8.118], [0.827, 8.359, 14.371], [1.63, 4.29, 15.716], [4.882, 6.646, 9.833], [9.405, 0.626, 8.004], [6.877, 5.586, 14.363], [9.406, 4.884, 10.276], [9.169, 3.607, 6.249], [5.308, 5.463, 5.29], [8.301, 2.579, 15.832], [5.952, 9.717, 10.384], [6.363, 5.361, 12.879], [3.386, 7.985, 11.596], [7.286, 8.563, 7.882], [1.901, 3.538, 7.531], [1.719, 9.643, 13.887], [8.415, 10.421, 10.452], [2.058, 4.344, 8.894], [9.74, 10.366, 9.406], [2.682, 9.471, 9.564], [4.008, 9.13, 7.371], [3.671, 4.64, 8.968], [6.119, 5.39, 7.723], [0.86, 5.498, 8.791], [3.89, 0.104, 11.476], [5.222, 1.435, 13.713], [3.455, 10.267, 8.366], [7.321, 5.425, 11.614], [2.771, 9.46, 11.166], [6.698, 5.622, 6.171], [3.082, 10.198, 5.209], [0.33, 0.578, 10.28], [2.336, 0.606, 7.542], [7.404, 9.232, 10.929], [7.866, 4.524, 5.824], [0.877, 5.718, 15.324], [9.377, 0.523, 6.377], [7.292, 7.122, 5.815], [1.704, 3.716, 5.928], [3.676, 7.601, 5.075], [1.979, 0.696, 5.947], [1.556, 9.586, 12.221], [5.199, 6.554, 12.584], [3.804, 6.419, 7.255], [4.608, 0.813, 8.889], [2.394, 3.891, 11.733], [5.706, 1.887, 11.117], [8.884, 2.026, 5.925], [8.414, 7.812, 8.792], [9.402, 3.874, 7.834], [4.685, 5.792, 8.446], [0.396, 0.261, 5.8], [1.848, 3.49, 10.252], [3.434, 2.738, 12.258], [2.661, 4.949, 5.365], [9.754, 5.168, 8.739], [0.123, 4.007, 5.567], [9.558, 6.132, 12.756], [5.046, 2.478, 12.505], [3.105, 5.416, 11.552], [7.756, 7.788, 10.257], [7.172, 8.71, 6.248], [8.891, 4.976, 11.814], [1.259, 4.14, 12.778], [8.358, 9.813, 5.879], [4.127, 9.036, 5.754], [3.829, 6.07, 5.672], [2.122, 2.226, 5.371], [4.179, 6.602, 11.294], [5.089, 0.566, 10.428], [5.762, 9.239, 5.582], [9.747, 8.769, 8.96], [9.258, 7.843, 16.301], [9.973, 1.386, 15.637], [8.59, 10.433, 16.771], [3.861, 9.595, 21.257], [0.36, 5.714, 22.737], [2.108, 1.759, 22.36], [3.898, 8.471, 17.539], [7.357, 4.351, 21.267], [5.714, 6.043, 18.676], [2.11, 7.011, 22.365], [9.099, 5.762, 20.785], [7.361, 8.159, 22.791], [9.097, 0.511, 20.774], [0.359, 8.157, 22.787], [5.639, 2.097, 17.005], [0.359, 4.348, 21.262], [7.379, 9.782, 19.034], [3.856, 4.571, 19.101], [7.32, 9.08, 12.488], [5.612, 8.481, 20.976], [3.17, 4.017, 15.179], [2.108, 5.76, 20.781], [2.021, 4.264, 17.319], [9.127, 0.485, 18.666], [7.356, 2.906, 22.789], [7.358, 9.597, 21.257], [9.106, 3.235, 20.973], [9.22, 5.869, 18.644], [9.108, 8.481, 20.973], [0.358, 9.596, 21.258], [7.353, 0.464, 22.731], [0.449, 6.98, 18.244], [0.815, 7.692, 16.395], [0.325, 9.926, 19.184], [9.105, 1.76, 22.359], [5.607, 3.234, 20.975], [2.014, 0.469, 18.431], [5.61, 5.763, 20.783], [3.762, 9.837, 19.061], [5.531, 7.303, 16.958], [7.311, 3.423, 17.425], [5.515, 9.862, 17.187], [3.86, 0.461, 22.73], [2.11, 3.232, 20.97], [0.359, 2.904, 22.782], [5.668, 0.72, 18.645], [5.606, 0.512, 20.771], [3.859, 8.156, 22.787], [7.322, 4.609, 19.155], [2.109, 8.482, 20.973], [5.566, 4.607, 17.17], [5.61, 7.01, 22.37], [1.978, 9.328, 17.109], [3.876, 3.125, 17.564], [5.607, 1.757, 22.36], [3.27, 9.572, 14.279], [8.77, 4.836, 17.042], [0.351, 0.464, 22.73], [7.371, 8.625, 17.031], [0.138, 1.392, 17.63], [2.128, 5.783, 18.688], [7.52, 7.096, 18.512], [1.088, 0.534, 14.424], [3.942, 1.84, 19.03], [7.356, 5.714, 22.747], [9.108, 7.012, 22.369], [3.856, 2.904, 22.789], [3.859, 4.348, 21.264], [2.106, 0.509, 20.777], [0.348, 4.7, 19.228], [3.859, 5.714, 22.739], [3.918, 7.123, 19.014], [4.803, 5.756, 15.431], [6.894, 0.848, 15.219], [2.732, 1.582, 16.848], [7.553, 1.877, 18.694], [3.031, 1.683, 14.634], [6.844, 8.965, 15.122], [8.916, 3.566, 12.589], [9.734, 1.507, 12.076], [5.317, 9.136, 13.453], [8.812, 8.64, 14.072], [2.739, 6.866, 16.765], [9.136, 4.641, 14.765], [0.554, 3.13, 15.321], [8.981, 0.563, 14.086], [1.18, 6.343, 13.06], [5.564, 3.954, 12.833]]}, "run_times": ["melt and quench of 2 cells with the learned potential PET-MAD, 64 runs (160 atoms): 2,224 to 5,007 s each on 4 vCPUs (AMD EPYC, Intel Xeon).", "r²SCAN relaxation, 128 runs (160 atoms): 94 to 841 s each on 16 vCPUs (AMD EPYC, Intel Xeon).", "HSE06 single point, 4 runs (160 atoms): 440 to 697 s each on 16 vCPUs (AMD EPYC, Intel Xeon)."]}